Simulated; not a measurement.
{"formula": "Zr5Ti7O24", "space_group": "Pc", "property": "point defect", "of": {"defect": "interstitial O"}, "method": {"name": "r²SCAN supercell at one k-point, searched from several starting structures in PBEsol, relaxed in VASP, given its energies by single points in our DFT code, corrected for its size, and set against HSE06's band edges", "program": "VASP 6.6.1 for the supercells' structures, with our DFT code for their energies, our DFT code for the band edges and the permittivity, and pydefect 0.10.1 for the correction", "known_error": "This sort of defect wasn't checked systematically, but donors' levels deeper than 0.1 eV were 0.4 eV from measured ones on average, and anion vacancies' 0.6 eV; formation energies were 0.5 eV off for Schottky and Frenkel pairs, nearly all in halides, and a like calculation of neutral oxygen vacancies was 0.8 eV off. All those tests but the oxygen vacancies' had VASP's energies for the supercells, and not our DFT code's. The cells weren't relaxed again in our DFT code, which would usually change the energies only slightly. A capture's relaxation and emission peak are more sensitive to that."}, "notes": ["Charges from +4 to −2 were calculated, in a supercell of 144 atoms whose images lie 10.7 Å apart. There, at one mean-value k-point, away from Γ, VASP relaxed 24 defect structures with PBEsol, and then, with r²SCAN, the best at each charge that the defect held. A relaxation stops, often at its first step in the second functional, once it is predicted to gain under 4 meV more in the first or 8 meV in the second, and that gain is counted. One that runs out of steps may have up to 50 meV left. The size correction (after Kumagai and Oba) uses a static permittivity of 22 to 65 by axis.", "The remaining notes are on the crystal's structure and ground state.", "In a wide-gap oxide of Ti, V, Nb, Ta, Mo or W, the gap in r²SCAN is typically 0 to 15% below the measured edge of absorption, by our tests."], "values": {"host_band_gap_eV": 4.84, "stable_charges": [4, 3, 2, 1, 0, -2], "transition_levels": [{"charges": "+4/+3", "above_valence_band_eV": 0.61, "below_conduction_band_eV": 4.23}, {"charges": "+3/+2", "above_valence_band_eV": 0.66, "below_conduction_band_eV": 4.18}, {"charges": "+2/+1", "above_valence_band_eV": 1.1, "below_conduction_band_eV": 3.74}, {"charges": "+1/0", "above_valence_band_eV": 1.18, "below_conduction_band_eV": 3.66}, {"charges": "0/-2", "above_valence_band_eV": 2.27, "below_conduction_band_eV": 2.57}], "formation_energy_with_fermi_level_at_valence_band_top_eV": {"+4": -0.92, "+3": -0.32, "+2": 0.34, "+1": 1.44, "0": 2.62, "-1": 5.27, "-2": 7.15}, "formation_energy_with_fermi_level_in_mid_gap_eV": 2.32, "growth_for_these_energies": {"favours_the_defect": "most", "chemical_potentials_from_elements_at_0_K_eV": {"O": -1.1}, "in_equilibrium_with": ["the phases into which the crystal would decompose, in its place", "O₂ gas at 1000 K and 1 bar"]}, "opposite_growth": {"chemical_potentials_from_elements_at_0_K_eV": {"O": -4.0}, "in_equilibrium_with": ["the phases into which the crystal would decompose, in its place", "solid TiO₂ from the Materials Project", "solid Ti₅O₉"], "adds_to_formation_energy_eV": 2.9}, "unpaired_electrons": {"+4": 2, "+3": 1, "+2": 0, "+1": 1, "0": 0, "-2": 0}, "capture_of_a_carrier": {"charge_before": -1, "captures": "hole", "zero_phonon_line_eV": 2.66, "relaxation_energy_eV": 1.95, "mean_phonon_energy_meV": null, "huang_rhys_factor": null, "classical_barrier_to_nonradiative_capture_eV": null, "emission_peak_if_radiative_eV": null, "emission_width_at_300_K_eV": null}}, "structure": {"cell": {"a": 5.352, "b": 14.392, "c": 11.375, "beta": 118.16}, "sites": [["Zr", "2a", 0, 0.0793, 0], ["Zr", "2a", -0.0001, 0.2516, 0.466], ["Zr", "2a", 0.2874, 0.2568, 0.2207], ["Zr", "2a", 0.4994, 0.2549, 0.9707], ["Zr", "2a", 0.7786, 0.251, 0.7159], ["Ti", "2a", 0.2982, 0.4179, 0.6835], ["Ti", "2a", 0.3534, 0.0835, 0.7489], ["Ti", "2a", 0.4155, 0.4204, 0.4347], ["Ti", "2a", 0.4724, 0.0847, 0.4928], ["Ti", "2a", 0.8022, 0.4223, 0.1843], ["Ti", "2a", 0.8403, 0.0845, 0.2418], ["Ti", "2a", 0.9175, 0.419, 0.9337], ["O", "2a", 0.0141, 0.3302, 0.6259], ["O", "2a", 0.0565, 0.34, 0.328], ["O", "2a", 0.072, 0.0065, 0.1698], ["O", "2a", 0.0834, 0.3317, 0.8738], ["O", "2a", 0.0777, 0.0225, 0.4038], ["O", "2a", 0.1894, 0.4887, 0.5177], ["O", "2a", 0.1939, 0.1678, 0.8156], ["O", "2a", 0.198, 0.4902, 0.2686], ["O", "2a", 0.2263, 0.1692, 0.3536], ["O", "2a", 0.2847, 0.1814, 0.065], ["O", "2a", 0.3235, 0.1621, 0.6029], ["O", "2a", 0.4477, 0.3372, 0.5779], ["O", "2a", 0.5115, 0.3382, 0.1253], ["O", "2a", 0.5539, 0.3383, 0.8287], ["O", "2a", 0.5504, 0.0024, 0.6509], ["O", "2a", 0.5774, 0.0079, 0.909], ["O", "2a", 0.5922, 0.3347, 0.3775], ["O", "2a", 0.6928, 0.4904, 0.0182], ["O", "2a", 0.6956, 0.4869, 0.7674], ["O", "2a", 0.6945, 0.1738, 0.3105], ["O", "2a", 0.7139, 0.1636, 0.8478], ["O", "2a", 0.7669, 0.1699, 0.5606], ["O", "2a", 0.8276, 0.1657, 0.1039], ["O", "2a", 0.9457, 0.339, 0.0776]], "relaxed_in": "r²SCAN", "starting_structure": "a calculated one from the Materials Project"}, "ground_state": {"method": "r²SCAN", "program": "our DFT code", "energy_above_hull_meV_per_atom": 13, "magnetic_order": "none"}, "notes_on_the_results": {"notes": ["Aligned by the mean electrostatic potential, HSE06's valence-band top lies 0.68 eV below r²SCAN's, and its conduction-band bottom 0.60 eV above r²SCAN's, whose gap is 3.55 eV with the supercell's settings. Unless it is said below, a deep level stays put while those edges move, so its depth changes by that edge's shift.", "The formation energies and levels are from single points in our DFT code with r²SCAN, at the same k-point, on the structures that VASP relaxed: the perfect cell's and the defect's at charges of +4, +3, +2, +1, 0, −1 and −2, and also as the trapped hole distorts it. The elements' energies are our DFT code's too, as the chemical potentials are. The structures, the spins, the orbitals that decide which states count and the relaxation that follows a capture are VASP's. So are r²SCAN's own gap and band edges above, and the energy by which the perfect crystal traps a carrier, which therefore compares only roughly with the energies here.", "The level (0/−2) takes more than one electron at once (negative U), and there the charge −1 lies 0.39 eV higher.", "At a charge of −2, it has 2 Ti at 2.04 Å, 2 Zr at 2.14 to 2.50 Å and 3 O at 2.25 to 2.36 Å. At a charge of 0, it has 1 O at 1.46 Å. At a charge of +1, with one unpaired electron and 76% of the atoms' spin on three O, it has 1 O at 1.41 Å. At a charge of +2, it has 2 O at 1.44 to 1.51 Å. At a charge of +3, with one unpaired electron and 49% of the atoms' spin on five O, it has 2 O at 1.42 to 1.47 Å.", "These energies put the crystal 13 meV per atom above its competing phases of other formulas, which is within the functional's error, so it is taken as level with them, which narrows the chemical potentials' range or fixes them. From its element at 0 K, whatever else that would form, it costs 1.10 eV less.", "At a charge of −1 the defect can capture a hole from the valence-band top, which frees 2.66 eV. The atoms then rearrange, by 10.4 amu^½ Å in mass-weighted distance, and give 1.95 eV to phonons, so the emission peaks at 0.70 eV. Of that relaxation, 0.21 eV is the correction for the cell's size, mostly for the ions' polarisation beyond it. The motion and its forces are only those within the cell. An atom moves by 1.5 Å or more, so that distance is too long if a like site lies nearer. By the forces that set off that motion, the phonons' mean energy is 29 meV, and so the Huang–Rhys factor is 67. That makes the band 0.56 eV wide at half its height in the cold, and 0.79 eV at 300 K. The two states' parabolas cross 0.06 eV up, which is the classical barrier to capture without light. Any error in HSE06's gap passes into these energies. This capture is at the level (0/−1), 2.66 eV above the valence-band top and 2.18 eV below the conduction-band bottom. That isn't among the levels above, since the state at a charge of −1 misses being stable by 0.39 eV where it comes nearest. In that state, with one unpaired electron and 80% of the atoms' spin on two O, it has 2 Ti at 2.03 to 2.14 Å, 3 O at 2.03 to 2.46 Å and 1 Zr at 2.34 Å. One pair of parabolas doesn't describe so long a move, so the phonons' energy, the Huang–Rhys factor and the barrier can't be trusted. By these energies so much of what the capture frees goes to phonons that it would hardly give light, so its peak and width are only for information. The hole is taken from its band's edge, though by this method it first traps itself in this crystal, by 0.58 eV, which would lower the zero-phonon line by as much. In our tests in GaN, this method's emission peaks were 0.15 to 0.9 eV too low.", "O₂ is taken as no richer than at 1000 K and 1 bar, and all else is at 0 K. With the Fermi level less than 0.23 eV above the valence-band top, or less than 1.26 eV below the conduction-band bottom, its energy is below zero, so it would form until it had pushed the Fermi level back.", "The level (+4/+3) lies inside r²SCAN's own valence band, and would leave the gap if it moved with that edge to HSE06's. The level (+3/+2) lies inside r²SCAN's own valence band, and would leave the gap if it moved with that edge to HSE06's. By this method, the last hole at a charge of +4 and +3 is bound hardly more deeply, if at all, than one that traps itself in the perfect crystal, which gains 0.58 eV with its self-interaction avoided. So it may belong or pass to the host, and those charges may not be stable. The charges +3 and +1 are stable by 0.04 eV at most, which is within this method's error, so they may not all be stable. Its structure at a charge of +4 isn't described here, and may differ by bonds that are broken or made. Each charge's spin was chosen at a k-point that splits degenerate levels, and in PBEsol unless another came close there, so a higher one may be the true one. Only its likeliest places were calculated, so a lower one may have been missed. Only the nearest neighbours are listed, so longer bonds may be left out. In such a compound of Ti, HSE06's gap may be too wide as well as too narrow, and the levels' depths err with it. The edges' error also passes into the formation energies of charged states, and of those with a shallow or localised carrier."]}, "run_times": {"this_property": ["Our DFT code, r²SCAN single point, 10 runs: from 83 s (72 atoms, 20 k-points) to 8.3 min (145 atoms, 1 k-point, spin-polarised, charged cell) on 4 vCPUs (Intel Xeon), summing to 36 min.", "Our DFT code, HSE06 single point with band energies (72 atoms, 8 k-points, bands at 3 k-points): 11 min on 32 vCPUs (Intel Xeon).", "Our DFT code, r²SCAN single point with band energies, 2 runs (72 atoms, 24 k-points): 99 s (bands at 4 k-points) and 4.6 min (bands at 12 k-points) on 4 vCPUs.", "Our DFT code, r²SCAN DFPT Γ-point phonons, permittivity and Born charges with their ground state (72 atoms, 20 k-points, further k-points of its own for the field's response): 17 min on 16 vCPUs (AMD EPYC).", "pydefect, finite-size charge corrections, 36 runs: 2 to 11 s each on 4 vCPUs, summing to 2.4 min.", "Its runs, timed or not, include those on the perfect crystal, and any on an element, but not those behind its hull of competing phases."]}}